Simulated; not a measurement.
{"formula": "Mn2Rh9Ir", "space_group": "P4/mmm", "property": "Mössbauer parameters", "of": {"nucleus": "193Ir"}, "method": {"name": "r²SCAN", "program": "dft", "known_error": "These runs use the DFT code's usual PAW data, as the ground state did."}, "notes": ["The hyperfine field rests on the calculated magnetic order, leaves out its orbital and dipolar parts, which can be as large, and isn't given as a value. It has hardly been tested at this nucleus, and may be several times off.", "Spin–orbit coupling is left out, which can move the gradients at and beside Ir. In our tests it moved some heavy elements' by next to nothing, and Bi's in Bi₂Se₃ by over half.", "The gradients are those of the magnetic state, whose order, uneven filling of the orbitals or slight distortion can give a site a gradient or an asymmetry that the structure's symmetry forbids.", "The remaining notes are on the crystal's structure and ground state.", "r²SCAN can give a metal moments that are too large, or that the real one lacks, and can choose the wrong order."], "caution": "Some of these results are doubtful; see the notes after them.", "structure": {"cell": {"a": 3.797, "c": 11.456}, "sites": [["Mn", "2g", 0, 0, 0.3352], ["Rh", "1c", 0.5, 0.5, 0], ["Rh", "2e", 0, 0.5, 0.5], ["Rh", "2h", 0.5, 0.5, 0.3332], ["Rh", "4i", 0, 0.5, 0.165], ["Ir", "1a", 0, 0, 0]], "relaxed_in": "r²SCAN", "starting_structure": "a calculated one from the Alexandria database"}, "values": {"sites": {"Ir": {"isomer_shift_mm_per_s": 0.77, "quadrupole_splitting_mm_per_s": -0.09, "contact_hyperfine_field_T": null}}}, "ground_state": {"method": "r²SCAN", "program": "dft", "energy_above_hull_meV_per_atom": 14, "magnetic_order": "antiferromagnetic"}, "notes_on_the_results": {"notes": ["The parameters are for atoms at rest. Velocities are for the γ ray of 73 keV. The splitting has the sign of eQVzz, for the ground level's tabulated quadrupole moment Q of +751 mb (Stone, IAEA, INDC(NDS)-0833, 2021).", "At Ir, a coarser mesh of k-points changes the quadrupole splitting by 0.07 mm/s.", "So its gradient, in 10²¹ V/m², isn't given as a value: Vzz = −0.57 along c and η = 0.", "At Ir the calculation gives a contact hyperfine field of zero.", "By Löwdin's projections in the DFT code, Ir's d orbitals hold 7.81 electrons, and dxy + dx²−y² − (dxz + dyz)/2 − dz² is +0.01, with z along the axis of Vzz. These counts move charge from anions to cations, so they compare only between sites with like neighbours, and to about 0.03 electron. A positive imbalance makes Vzz more positive, but uneven p orbitals, which aren't counted, often outweigh it.", "The isomer shift is against Ir metal, from the density at the nucleus by a straight line that is fitted to the measured shifts of 7 sites. So few sites make the known error itself unsure, and five of them are complex ions, which we calculated in salts of our own choice."]}, "run_times": {"this_property": ["r²SCAN single point with electric field gradients (12 atoms, 1,152 k-points, spin-polarised): 51 s on 16 vCPUs (Intel Xeon).", "r²SCAN single point with electric field gradients on a coarser k-mesh as a check (12 atoms, 486 k-points, spin-polarised): 1.7 min on 4 vCPUs (Intel Xeon).", "r²SCAN single point (12 atoms, 486 k-points, spin-polarised): 64 s on 16 vCPUs (Intel Xeon).", "Together these used 38 vCPU-minutes."]}}